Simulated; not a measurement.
{"conductor": "CoSi (B20)", "space_group": "P2_13 (198)", "shape": "a free-standing (110) film with both faces ending in Si that, as cut, lies 0.58 Å above the next layer, of Co and Si", "atoms_in_the_bare_cut's_repeat": "Co8Si8", "cover_on_the_upper_face": "Cl", "nominal_thickness_nm_at_r²SCAN's_lattice": 0.62, "series": ["The (110) films of CoSi (B20) with both faces ending in Si that, as cut, lies 0.58 Å above the next layer, of Co and Si, with Cl on the upper face", "Covers on the 0.62 nm (110) film of CoSi (B20) with both faces ending in Si that, as cut, lies 0.58 Å above the next layer, of Co and Si"], "about": "The ballistic conductance counts the channels that are open along the current, with the atoms at rest. It's the most that this perfect periodic structure could pass, with ideal contacts, and isn't a resistivity: a real line conducts far less once it's longer than a mean free path, and roughness can scatter its surface's states most.", "method": "Plane-wave PAW DFT in VASP, in r²SCAN, PBEsol and RPBE, at 450 eV, with the datasets Si, Cl and Co, about 13 Å of vacuum and no dipole correction. The structure is r²SCAN's, and in PBEsol and RPBE it's scaled evenly to that method's own bulk volume, without being relaxed again. The self-consistent run, which gives the work function, has a Gaussian smearing of 0.06 eV, and k-points that span 60 Å or more. In its fixed potential we took the bands and their slopes at 802 k-points in r²SCAN, on a mesh that is 2 times as fine near the Fermi level. Our own script then continued each level linearly across its cell of that mesh, found the chemical potential at 300 K, and averaged the number of open channels over the electrons' energies. The bulk's values are calculated likewise, along the same direction. The nominal thickness is that of a layer that holds the conductor's atoms at the bulk's mean volume for an atom. The adsorption energy is over the bare film and half of a molecule of Cl2, at 0 K and with no zero-point energy, so a negative one binds. 1 fΩ m² is 10⁻¹⁵ Ω m², and one quantum is 77.5 µS.", "structure_found_by": "It's a flat cut through the crystal. It keeps r²SCAN's bulk lattice along its plane, in the shortest repeat. PBEsol relaxed all its atoms, both as cut and from a shaken start with no symmetry. The shaken one ended no lower, to within 6 meV, so r²SCAN then relaxed the other. Longer repeats and other packings weren't searched, so it needn't be the lowest form, and a real film might reconstruct or break up. One Cl atom in each repeat was then set on the upper face at 6 places in turn, and the whole film was shaken and relaxed in PBEsol. Those ended up to 0.63 eV apart, and r²SCAN relaxed the lowest, in any symmetry that it nearly had and that cost it no energy. Other coverages, other orders and starts beneath the face weren't tried. The cover has one atom in each repeat of the bare film, or 3.7 per nm². It's perfectly ordered, so it changes the bands but scatters nothing. Its atoms lie 4.4 Å apart, in rows that are 6.2 Å apart and run at 0° to [001] and 90° to [1-10]. r²SCAN's relaxation has 0.1 eV of smearing, and k-points that span 40 Å or more. With those it also tried a start with parallel moments and one with mixed signs. The cell is 0.199 eV lower with moments, so it was relaxed again with them, and the other methods start from those. Each method's final run also started from larger moments, whose state is taken, with no further relaxation, if it's over 3 meV lower. Another magnetic order may be lower still. The bare film, with which it's compared, is magnetic.", "tests": "Our sums gave free electrons' exact conductance within 1% in one, two and three dimensions, but they can miscount at a node or a small gap, usually upwards, unless the mesh there is very fine. Several metals' bulk conductances are within about 1% of those that a second code, our DFT code, gave by another method, and CoSi's and CuAl2's within 3%. A finer mesh moved most tested bulks' by at most about 1%. In seven films, of Cu, Ru, Mo, NiAl, MoP, CoSi and NbAs, a cutoff of 600 eV, 5 Å more vacuum, denser k-points or a finer mesh for the bands moved r²SCAN's conductance by at most 1.1%, its excess energy by 0.4% and its work function by 0.03 eV (0.7%). ", "lab_check": "The conductance hasn't been checked against measurements. The work functions missed our check, on 24 clean faces of ten elements, in films of 1.5 nm or more, against Derry, Kern and Worth's recommended values (as arXiv:1902.07811 quotes them). On average r²SCAN's were 0.28 eV (5.9%) off, PBEsol's 0.20 eV (4.2%) and RPBE's 0.41 eV (8.7%), mostly too low, where our mark was 5%. Their changes between faces were 38 to 43% off, against a mark of 35%, though about 89% had the right sign.", "doubts": ["Some of these results are doubtful; see the notes after them."], "results": {"r²SCAN": {"ballistic_conductance_along": {"[001]": {"in_quanta_of_2e2_over_h_per_nm_of_width": 1.01, "per_area_of_the_cross_section_per_fOhm_m2": 0.126, "the_bulk's_per_fOhm_m2": 0.0657, "over_the_bulk's": 1.92, "over_the_bare_film's": 0.573, "quanta_with_the_chemical_potential_shifted_by_eV": {"-0.2": 1.85, "-0.1": 1.59, "+0.1": 0.964, "+0.2": 1.82}, "percent_in_the_up_spin": 67, "conductivity_over_the_bulk's_if_all_states_had_one_lifetime": 2.76}, "[1-10]": {"in_quanta_of_2e2_over_h_per_nm_of_width": 0.79, "per_area_of_the_cross_section_per_fOhm_m2": 0.0988, "the_bulk's_per_fOhm_m2": 0.0659, "over_the_bulk's": 1.5, "over_the_bare_film's": 0.612, "quanta_with_the_chemical_potential_shifted_by_eV": {"-0.2": 1.73, "-0.1": 1.09, "+0.1": 1.09, "+0.2": 1.85}, "percent_in_the_up_spin": 87, "conductivity_over_the_bulk's_if_all_states_had_one_lifetime": 2.67}}, "density_of_states_at_the_chemical_potential_per_eV_and_atom_of_the_conductor": 0.182, "the_bulk's_density_of_states": 0.141, "mean_of_the_two_faces'_work_functions_eV": 4.79, "adsorption_energy_eV_per_atom": -2.03, "moments_in_the_atoms'_spheres_muB": {"least": -0.03, "most": 1.04, "sum": 3.57}}, "PBEsol": {"lengths_scaled_by": 1.0007, "ballistic_conductance_along": {"[001]": {"in_quanta_of_2e2_over_h_per_nm_of_width": 2.6, "per_area_of_the_cross_section_per_fOhm_m2": 0.325, "the_bulk's_per_fOhm_m2": 0.0757, "over_the_bulk's": 4.29, "over_the_bare_film's": 0.676, "quanta_with_the_chemical_potential_shifted_by_eV": {"-0.2": 2.57, "-0.1": 2.44, "+0.1": 3.01, "+0.2": 2.74}, "percent_in_the_up_spin": 54, "conductivity_over_the_bulk's_if_all_states_had_one_lifetime": 3.95}, "[1-10]": {"in_quanta_of_2e2_over_h_per_nm_of_width": 3.28, "per_area_of_the_cross_section_per_fOhm_m2": 0.41, "the_bulk's_per_fOhm_m2": 0.0761, "over_the_bulk's": 5.39, "over_the_bare_film's": 1.04, "quanta_with_the_chemical_potential_shifted_by_eV": {"-0.2": 1.51, "-0.1": 2.54, "+0.1": 3.69, "+0.2": 3.0}, "percent_in_the_up_spin": 60, "conductivity_over_the_bulk's_if_all_states_had_one_lifetime": 5.96}}, "density_of_states_at_the_chemical_potential_per_eV_and_atom_of_the_conductor": 0.612, "the_bulk's_density_of_states": 0.159, "mean_of_the_two_faces'_work_functions_eV": 4.79, "adsorption_energy_eV_per_atom": -2.06, "moments_in_the_atoms'_spheres_muB": {"least": 0.0, "most": 0.28, "sum": 0.64}}, "RPBE": {"lengths_scaled_by": 1.0161, "ballistic_conductance_along": {"[001]": {"in_quanta_of_2e2_over_h_per_nm_of_width": 2.51, "per_area_of_the_cross_section_per_fOhm_m2": 0.309, "the_bulk's_per_fOhm_m2": 0.0754, "over_the_bulk's": 4.1, "over_the_bare_film's": 0.867, "quanta_with_the_chemical_potential_shifted_by_eV": {"-0.2": 2.21, "-0.1": 2.63, "+0.1": 2.46, "+0.2": 2.26}, "percent_in_the_up_spin": 63, "conductivity_over_the_bulk's_if_all_states_had_one_lifetime": 4.2}, "[1-10]": {"in_quanta_of_2e2_over_h_per_nm_of_width": 2.55, "per_area_of_the_cross_section_per_fOhm_m2": 0.313, "the_bulk's_per_fOhm_m2": 0.0755, "over_the_bulk's": 4.15, "over_the_bare_film's": 0.919, "quanta_with_the_chemical_potential_shifted_by_eV": {"-0.2": 2.01, "-0.1": 2.67, "+0.1": 2.7, "+0.2": 2.58}, "percent_in_the_up_spin": 74, "conductivity_over_the_bulk's_if_all_states_had_one_lifetime": 4.61}}, "density_of_states_at_the_chemical_potential_per_eV_and_atom_of_the_conductor": 0.557, "the_bulk's_density_of_states": 0.172, "mean_of_the_two_faces'_work_functions_eV": 4.7, "adsorption_energy_eV_per_atom": -1.71, "moments_in_the_atoms'_spheres_muB": {"least": -0.01, "most": 0.46, "sum": 1.47}}, "PBEsol+SOC": {"no_result": "It's magnetic in PBEsol, and we added spin–orbit coupling only where there are no moments."}}, "agreement_on_the_conductance_per_area": {"[001]": {"range_across_methods_as_percent_of_their_mean": 78, "it_is": "above the bulk's in every method"}, "[1-10]": {"range_across_methods_as_percent_of_their_mean": 113, "it_is": "above the bulk's in every method"}}, "inside_the_film": {"about": "In r²SCAN. The shares of the conductance along [001] weigh each state by its projections on the atoms' spheres, which favour d orbitals.", "layers": 12, "spacings_of_the_top_layers_in_the_bulk_and_here_A": [[0.58, 0.457], [0.647, 0.647], [0.256, 0.24]], "the_cover": {"atoms_per_nm2": 3.7, "height_over_the_conductor's_highest_atom_A": 1.67, "bonds_within_1.25_times_its_shortest_A": {"Si": [2.1], "Co": [2.45]}, "percent_of_the_conductance": 1.0}, "percent_of_the_conductance_by_layer_from_the_top": [["Si", 1.0], ["CoSi", 12.6], ["Co", 26.5], ["Co", 13.2], ["CoSi", 9.4], ["Si", 1.0], ["Si", 1.3], ["CoSi", 9.5], ["Co", 5.9], ["Co", 5.6], ["CoSi", 11.3], ["Si", 1.7]]}, "structure_in_r²SCAN": {"repeat_A": [[4.3833, 0.0, 0.0], [0.0, 6.199, 0.0]], "currents'_directions": {"[001]": [1.0, 0.0, 0.0], "[1-10]": [0.0, 1.0, 0.0]}, "atoms_A": [["Si", 5.873, 4.508, 7.572], ["Si", 4.957, 2.096, 8.126], ["Co", 3.702, 3.957, 8.167], ["Co", 7.125, 1.615, 8.782], ["Co", 4.989, -0.013, 8.971], ["Si", 7.221, 5.638, 9.503], ["Co", 5.885, 3.769, 9.726], ["Si", 3.638, 3.14, 10.265], ["Si", 5.812, 1.551, 10.615], ["Si", 5.008, 5.199, 11.31], ["Co", 3.692, 0.886, 11.147], ["Co", 7.14, 4.655, 11.852], ["Co", 4.897, 3.039, 12.093], ["Si", 7.132, 2.592, 12.743], ["Co", 5.881, 0.704, 12.736], ["Si", 3.516, -0.008, 13.196], ["Cl", 4.782, 0.186, 14.861]], "their_moments_muB": [-0.03, -0.02, 0.43, 1.04, 0.47, -0.02, 0.21, -0.02, -0.02, -0.01, 0.49, 0.04, 0.56, -0.02, 0.57, -0.03, 0.0]}, "notes_on_the_results": {"doubts": ["It has moments in r²SCAN, unlike the bulk in these runs. r²SCAN tends to overestimate a metal's moments, so they may be too large or spurious.", "The methods differ by over half on the largest moment, which is part of their spread.", "In r²SCAN the conductance changes by over half within 0.1 eV of the chemical potential, so a small error in the levels would move it much."]}, "run_times": ["r²SCAN relaxation of a bulk crystal, in VASP, 2 runs (8 atoms): 38 to 70 s each on 16 vCPUs (AMD EPYC).", "r²SCAN bands of a bulk crystal, in VASP (8 atoms): 986 s on 32 vCPUs (Intel Xeon).", "PBEsol relaxation of a bulk crystal, in VASP, 2 runs (8 atoms): 15 to 37 s each on 16 vCPUs (AMD EPYC).", "PBEsol bands of a bulk crystal, in VASP (8 atoms): 560 s on 32 vCPUs (AMD EPYC).", "RPBE relaxation of a bulk crystal, in VASP, 2 runs (8 atoms): 25 to 71 s each on 16 vCPUs (AMD EPYC).", "RPBE bands of a bulk crystal, in VASP (8 atoms): 476 s on 32 vCPUs (Intel Xeon).", "PBEsol bands with spin–orbit coupling of a bulk crystal, in VASP (8 atoms): 2,521 s on 32 vCPUs (AMD EPYC).", "PBEsol relaxation of a film, in VASP, 9 runs (16 to 17 atoms): 191 to 3,183 s each on 16 vCPUs (AMD EPYC, Intel Xeon).", "r²SCAN relaxation of a film, in VASP, 4 runs (16 to 17 atoms): 503 to 2,537 s each on 16 vCPUs (AMD EPYC, Intel Xeon).", "r²SCAN single point of a film, in VASP, 7 runs (16 to 17 atoms): 763 to 3,208 s each on 16 vCPUs (AMD EPYC, Intel Xeon).", "r²SCAN relaxation of a film, in VASP, which ended unfinished, 2 runs (16 to 17 atoms): 2,053 to 4,709 s each on 16 vCPUs (AMD EPYC).", "r²SCAN bands of a film, in VASP, 2 runs (16 to 17 atoms): 22,784 to 41,665 s each on 16 vCPUs (Intel Xeon).", "r²SCAN single point of a bulk crystal, in VASP (8 atoms): 328 s on 16 vCPUs (AMD EPYC).", "PBEsol bands of a film, in VASP, 2 runs (16 to 17 atoms): 1,638 to 5,539 s each on 16 vCPUs (AMD EPYC, Intel Xeon).", "PBEsol single point of a film, in VASP, 3 runs (16 to 17 atoms): 517 to 957 s each on 16 vCPUs (AMD EPYC, Intel Xeon).", "PBEsol single point of a bulk crystal, in VASP (8 atoms): 201 s on 16 vCPUs (AMD EPYC).", "RPBE bands of a film, in VASP, 2 runs (16 to 17 atoms): 1,566 to 3,267 s each on 16 vCPUs (AMD EPYC).", "RPBE single point of a film, in VASP, 3 runs (16 to 17 atoms): 395 to 1,403 s each on 16 vCPUs (AMD EPYC, Intel Xeon).", "RPBE single point of a bulk crystal, in VASP (8 atoms): 239 s on 16 vCPUs (AMD EPYC).", "PBEsol relaxation of a film, in VASP, which ended unfinished, 3 runs (17 atoms): 2,081 to 3,161 s each on 16 vCPUs (AMD EPYC).", "r²SCAN relaxation of a molecule, in VASP, 2 runs (2 atoms): 20 to 36 s each on 16 vCPUs (Intel Xeon).", "r²SCAN single point of a molecule, in VASP (2 atoms): 18 s on 16 vCPUs (AMD EPYC).", "PBEsol relaxation of a molecule, in VASP, 2 runs (2 atoms): 10 to 11 s each on 16 vCPUs (Intel Xeon).", "PBEsol single point of a molecule, in VASP (2 atoms): 6 s on 16 vCPUs (Intel Xeon).", "RPBE relaxation of a molecule, in VASP, 2 runs (2 atoms): 8 to 14 s each on 16 vCPUs (AMD EPYC).", "RPBE single point of a molecule, in VASP (2 atoms): 9 s on 16 vCPUs (AMD EPYC)."]}